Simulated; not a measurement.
{"formula": "C20H28Br2N8", "space_group": "P-1", "property": "spin–orbit splittings at the band edges", "method": {"name": "r²SCAN with spin–orbit coupling", "program": "dft", "known_error": "In our tests on 11 semiconductors with no atom heavier than tellurium, r²SCAN's split-off energies were typically 5% under the measured ones (in Carrier and Wei, arXiv:cond-mat/0403409), while its gaps are usually too narrow, and its spin splittings have had only one test against measurement (Sakano et al., arXiv:1205.3005)."}, "notes": ["The bands, and so the gap, were made self-consistent with spin–orbit coupling, with no atom moved.", "The crystal has an inversion, which with time reversal keeps every level twofold, so no band's spins are split.", "Coordinates of k are in the reciprocal axes of the conventional cell.", "The remaining notes are on the crystal's structure and ground state.", "In a crystal of molecules, the gap in r²SCAN+rVV10 was typically 35 to 45% narrower than by G₀W₀ in our tests."], "values": {"r²SCAN_gap_without_the_coupling_eV": 3.1, "r²SCAN_gap_with_the_coupling_eV": 3.1, "valence_top_at": "zone-boundary point k = (0.5, 0, 0.5)", "conduction_bottom_at": "zone-boundary point k = (0.5, 0.5, 0)", "valence_spin_splitting_meV": 0, "valence_spin_splitting_coefficient_α_eV_Å": 0, "conduction_spin_splitting_meV": 0, "conduction_spin_splitting_coefficient_α_eV_Å": 0}, "structure": {"cell": {"a": 4.476, "b": 5.608, "c": 21.523, "alpha": 86.76, "beta": 84.84, "gamma": 80}, "sites": [["C", "2i", 0.009, 0.2148, 0.4642], ["C", "2i", 0.0265, 0.3223, 0.1654], ["C", "2i", 0.0595, 0.7588, 0.2973], ["C", "2i", 0.0747, 0.3601, 0.7532], ["C", "2i", 0.119, 0.0022, 0.0867], ["C", "2i", 0.1643, 0.4575, 0.212], ["C", "2i", 0.2061, 0.792, 0.4857], ["C", "2i", 0.2182, 0.006, 0.4497], ["C", "2i", 0.2623, 0.1274, 0.1335], ["C", "2i", 0.4503, 0.0096, 0.398], ["H", "2i", 0.0135, 0.3807, 0.4361], ["H", "2i", 0.0483, 0.122, 0.0471], ["H", "2i", 0.0716, 0.0808, 0.8929], ["H", "2i", 0.0776, 0.5494, 0.8701], ["H", "2i", 0.157, 0.7612, 0.81], ["H", "2i", 0.1791, 0.6225, 0.3287], ["H", "2i", 0.2141, 0.8793, 0.2775], ["H", "2i", 0.1809, 0.2194, 0.7856], ["H", "2i", 0.253, 0.4539, 0.7307], ["H", "2i", 0.2762, 0.3276, 0.2461], ["H", "2i", 0.3417, 0.5483, 0.1875], ["H", "2i", 0.3599, -0.0052, 0.1687], ["H", "2i", 0.3677, 0.6311, 0.4735], ["H", "2i", 0.4486, 0.2096, 0.1099], ["N", "2i", 0.1808, 0.0928, 0.665], ["N", "2i", 0.2818, 0.8623, 0.6797], ["N", "2i", 0.3397, 0.1822, 0.6175], ["N", "2i", 0.4839, 0.2062, 0.3601], ["Br", "2i", 0.4073, 0.7303, 0.0497]], "relaxed_in": "r²SCAN+rVV10", "starting_structure": "a measured one from the Crystallography Open Database"}, "ground_state": {"method": "r²SCAN+rVV10", "program": "dft", "energy_above_hull_meV_per_atom": 238, "magnetic_order": "none"}, "notes_on_the_results": {"notes": ["Without the coupling, neither edge is a threefold level that lies clear of the other bands, so no split-off energy is given.", "The remaining notes are on the crystal's structure and ground state.", "Its volume ends 5% smaller than in the measured structure from which it began. The calculation leaves out thermal and zero-point expansion."]}, "run_times": {"this_property": ["r²SCAN single point, 2 runs (58 atoms): 9 s (20 k-points) and 27 s (84 k-points) on 16 vCPUs (Intel Xeon).", "r²SCAN single point with band energies, 3 runs (58 atoms, 20 k-points): from 25 s (bands at 30 k-points) to 49 s (bands at 95 k-points) on 16 vCPUs (Intel Xeon), summing to 1.8 min.", "r²SCAN+SOC single point with band energies (58 atoms, 20 k-points, with a search for the band edges over many further k-points): 42 s on 16 vCPUs (Intel Xeon).", "Together these used 49 vCPU-minutes."]}}